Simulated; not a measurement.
{"formula": "CuZnAl", "space_group": "Imm2", "property": "orbital make-up of the electronic states", "method": {"name": "r²SCAN, with Löwdin's projections of the states", "program": "our DFT code", "known_error": "In our tests on 61 crystals, our DFT code and VASP agreed within 0.05 eV on a centre and 1 point on a share nine times in ten, but another choice of orbitals often changes a share by 10 to 60% of itself, and typically moves a centre by 0.1 eV, or by 0.3 for an early metal's d and 0.7 for a metal's p."}, "notes": ["Our DFT code projects the states on free atoms' orbitals, made orthogonal by Löwdin's method, and our own script averages over energy, so counts and shares are approximate.", "A shell's centre is the mean energy of the middle 80% of its filled states, over all its element's atoms, and its marks are the means around their 10% and 90% points. Its count includes its share of the bonds, so a formally empty shell has one too.", "In our tests against measurement (in arXiv:1505.05245 and arXiv:2007.11150), r²SCAN put the d states of Zn and Cd 1.6 to 3.2 eV too high.", "Energies are from the Fermi level, and states are counted down to −12 eV, or −17 for Zn 3d and Al 3p. A shell may have gaps between its marks, so its centre is a mean and needn't be a level. Weight in a distant band can pull a mark far out, and the centre too.", "Densities of states are of both spins, and are converged to about 5%, except beside narrow peaks and in dips. Those at the Fermi level are averaged over about 0.1 eV, so beside a steep edge they take in its tail."], "caution": "Some of these results are doubtful; see the notes after them.", "values": {"filled_shells": {"Cu 3d": {"electrons_per_atom": 9.7, "centre_eV": -3.97, "lower_mark_eV": -5.0, "upper_mark_eV": -3.1}, "Zn 3d": {"electrons_per_atom": 9.9, "centre_eV": -8.19, "lower_mark_eV": -8.5, "upper_mark_eV": -7.7}, "Al 3p": {"electrons_per_atom": 2.9, "centre_eV": -4.48, "lower_mark_eV": -8.8, "upper_mark_eV": -1.0}}, "states_at_the_fermi_level_per_eV_per_atom": 0.2, "mean_states_per_eV_per_atom_in_ranges_from_the_fermi_level": {"−1.5 to 0 eV": 0.26, "−0.3 to 0 eV": 0.2, "0 to 0.3 eV": 0.22, "0 to 1.5 eV": 0.29}, "shares_at_the_fermi_level_percent": {"Al 3p": 39, "Cu 3d": 11, "Zn 3d": 2, "the rest": 48}, "states_at_the_fermi_level_per_eV_per_atom_of_its_element": {"Cu 3d": 0.067, "Zn 3d": 0.01, "Al 3p": 0.24}}, "structure": {"cell": {"a": 2.92, "b": 3.564, "c": 7.784}, "sites": [["Cu", "2a", 0, 0, 0], ["Zn", "2a", 0, 0, 0.3348], ["Al", "2a", 0, 0, 0.6628]], "relaxed_in": "r²SCAN", "starting_structure": "a calculated one from the Alexandria database"}, "ground_state": {"method": "r²SCAN", "program": "our DFT code", "energy_above_hull_meV_per_atom": 93, "magnetic_order": "none"}, "notes_on_the_results": {"notes": ["Within 1.5 eV of the Fermi level the density of states, per eV and atom and averaged over about 0.1 eV, is highest (0.33) at +0.90 eV. Within 1.5 eV of the Fermi level it is lowest (0.19) at −0.05 eV.", "The rest of the states lies in shells that aren't named, such as most elements' outer s, or in no orbital, as between the atoms. At the Fermi level it is so large that the named shells are a poor description. Most metals' empty p shells aren't projected on, so their neighbours' counts and shares take in part of that weight."]}, "run_times": {"this_property": ["Our DFT code, r²SCAN single point with density of states (3 atoms, 13×13×13 k-mesh, 24×24×24 k-mesh for the density of states): 31 s on 16 vCPUs (Intel Xeon)."]}}